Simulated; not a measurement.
{"material": "amorphous Hf₈₇Si₁₃ oxynitride with 7% N", "nominal_atomic_percent": {"Hf": 29.67, "N": 4.61, "O": 61.29, "Si": 4.43}, "how_its_cells_were_made": "The learned potential PET-MAD-S 1.6 cooled 6 melts of about 99 atoms (starting temperature 4100 to 4500 K) at 91 to 99 K/ps, with its pressure corrected to DFT's, to 45% of their starting temperature, and then to 300 K in a few ps. VASP, in r²SCAN+rVV10 without spin, then relaxed each glass's atoms and volume at 0 K. Springs kept the hot anions from pairing. So fast a quench leaves more disorder than a real glass has, and the composition may really crystallise or unmix.", "cells": 6, "density": {"method": "The volume that VASP's r²SCAN+rVV10 gave after the learned potential's quench.", "known_error": "It was 4% from the measured density (root mean square) in 45 oxide glasses and dense films.", "g_per_cm3": 8.72}, "thermal_conductivity": {"method": "Calculated by the harmonic theory of Allen and Feldman, in r²SCAN+rVV10 without spin, by our plane-wave PAW DFT code. That relaxed each cell's atoms again at its volume, to 0.003 eV/Å, and found its force constants by perturbation theory, at 500 eV and Γ. They were interpolated to 4×4×4 wavevectors, with the long-ranged forces of the Born charges. A mode's diffusivity sums its couplings to the others by the heat flux, and we gave that sum's delta function a Gaussian's standard deviation of 1.1 to 1.2 meV, which is four spacings of the lower half of the modes. The modes have Bose–Einstein statistics, and the structure is frozen at every temperature. Anharmonicity, the long free paths of sound waves, any electrons' heat and a film's interfaces are left out.", "known_error": "It usually reads low, and it failed its check on films. For about 55 bulk oxide glasses at room temperature, it gave a median 0.8 of the measured value, and 0.65 to 1.1 for eight in ten. About a quarter of those were measured as diffusivities, which we multiplied by our own heat capacities. For 19 oxide and nitride films the median was 0.8 too, but that range was 0.5 to 1.6, and it predicted the changes between one laboratory's films no better than assuming none. In–Zn and In–Ga–Zn oxides read 0.45 to 0.75, and no oxide of Hf or Zr could be checked. Other temperatures are nearly unchecked, and the cold values can be much lower still, as Si₃N₄'s was at 100 K.", "numerical_tests": "In tests on three to fourteen oxide cells each, other k-points, a higher cutoff or HSE06 moved the value at 300 K by under 2%. Twice the atoms moved Al₂O₃'s by 2%, and SiO₂'s by −1 ± 8%. VASP's force constants, with our own sum, agreed within 3% in two cells.", "cautions": ["Some of these results are doubtful; see the notes after them."], "at_300_k_w_per_m_k": 0.781, "its_standard_error_over_the_cells": 0.02, "by_cell_at_300_k_w_per_m_k": {"1": 0.865, "2": 0.781, "3": 0.715, "4": 0.793, "5": 0.709, "6": 0.823}, "thermal_diffusivity_at_300_k_mm2_per_s": 0.316, "by_temperature_w_per_m_k": {"100 K": 0.386, "150 K": 0.53, "200 K": 0.64, "250 K": 0.722, "300 K": 0.781, "400 K": 0.856, "500 K": 0.899, "600 K": 0.925}, "notes_on_the_results": {"cautions": ["In cell 6, some interpolated modes away from Γ are imaginary, and are left out."]}}, "minimum_thermal_conductivity": {"method": "Cahill and Pohl's formula, for comparison, with the speeds of sound from Voigt's averages of VASP's r²SCAN+rVV10 elastic constants. For those a learned potential proposed how the ions follow a strain.", "known_error": "For about 75 oxides and nitrides, the value at 300 K was a median 1.0 times the measured one, and 0.7 to 1.6 for eight in ten. Such cells' Young's moduli average about a fifth under the measured ones, so the speeds are probably a tenth low.", "longitudinal_and_transverse_speeds_km_per_s": [4.94, 2.55], "at_300_k_w_per_m_k": 0.94, "at_high_temperature_w_per_m_k": 1.0}, "thermodynamics": {"method": "Our harmonic sums over the same r²SCAN+rVV10 modes of our DFT code, at constant volume.", "known_error": "They weren't checked against measurements. They leave out anharmonicity, expansion, the glass transition and the configurational entropy.", "heat_capacity_j_per_g_k": {"100 K": 0.118, "150 K": 0.176, "200 K": 0.222, "250 K": 0.257, "300 K": 0.283, "400 K": 0.318, "500 K": 0.338, "600 K": 0.351}, "vibrational_entropy_at_300_k_j_per_k_and_mole_of_atoms": 19.5, "zero_point_energy_mev_per_atom": 72.3}, "vibrations": {"method": "Our sums over the same harmonic r²SCAN+rVV10 modes and Allen–Feldman diffusivities of our DFT code, with the cells pooled. A participation ratio is 1 where all atoms share a mode's energy equally.", "known_error": "They weren't checked against measurements. In four cells of various glasses, VASP's wavenumbers agreed within about 5 cm⁻¹ (root mean square). So small a cell describes the lowest band poorly, and overstates a localised mode's participation ratio.", "columns": ["per cent of the modes", "their mean diffusivity in mm²/s", "per cent of the conductivity at 300 K", "their mean participation ratio at Γ", "per cent of the infrared intensity at Γ, by the Born charges of every cell"], "by_wavenumber_per_cm": {"0 to 100": [9.4, 0.53, 21.3, 0.22, 0.7], "100 to 200": [18.7, 0.345, 26.6, 0.28, 4.0], "200 to 300": [14.6, 0.238, 13.3, 0.34, 15.5], "300 to 400": [13.0, 0.286, 12.7, 0.33, 22.9], "400 to 500": [12.8, 0.29, 11.0, 0.31, 19.3], "500 to 600": [11.9, 0.271, 8.1, 0.29, 15.3], "600 to 700": [7.3, 0.293, 4.4, 0.26, 6.8], "700 to 800": [5.3, 0.216, 1.9, 0.18, 4.0], "800 to 900": [3.4, 0.099, 0.4, 0.08, 4.0], "900 to 1000": [2.5, 0.08, 0.2, 0.06, 4.7], "1000 to 1100": [1.1, 0.095, 0.1, 0.05, 2.7]}}, "dielectric_response": {"method": "Perturbation theory in r²SCAN+rVV10 by our DFT code, on a shifted 2×2×2 mesh, with the ions' part from the harmonic modes at Γ. One soft mode can dominate that part in a cell, so these are medians over every cell.", "known_error": "These weren't themselves checked against measurements. In 356 oxide cells both constants were a median 2% above those of a method in VASP, whose static constant erred by about 25% against measured oxides. That one was 1.6 to 1.8 times too high for five of nine films with much La or Zr, and only 0.4 to 0.6 of the four highest measured constants, those of Nb₂O₅, SrTa₂O₆, LaLuO₃ and a bismuth borate.", "electronic_dielectric_constant": 4.37, "static_dielectric_constant": 19.2, "mean_born_charges_e": {"Hf": 4.97, "N": -2.92, "O": -2.45, "Si": 3.46}}, "run_times": ["r²SCAN+rVV10 relaxation, perturbation theory with a field and Allen–Feldman sums in our DFT code, 6 runs (97 to 102 atoms): 714 to 1,144 s each on 16 vCPUs (AMD EPYC, Intel Xeon)."]}